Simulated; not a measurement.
{"formula": "BeO", "space_group": "P6_3mc", "property": "the gap and the moments in a hybrid functional", "method": {"name": "a hybrid functional, starting from the crystal as relaxed in r²SCAN", "program": "dft", "settings": {"hybrid": "PBE0"}, "run_in": "PBE0", "as_run": ["The DFT code calculated the crystal as relaxed in r²SCAN, with no atom moved, in PBE0, which has 25% exact exchange at every range, with the rest of exchange and correlation from PBE."], "in_general": "Bands and any moments are made self-consistent in the hybrid from the ground state's magnetic order, with atoms held and without spin–orbit coupling. The less a crystal screens, the more exact exchange it needs. In our tests against 125 nonmagnetic solids' measured gaps, HSE06 was mostly nearer where PBE0 gave under 5 eV, which averaged 0.5 too wide. PBE0 was nearer above. Beyond 6.5 eV both fell short. The DFT code gives the levels and the moments, and our own scripts find the band edges among them."}, "notes": ["The DFT code calculated the crystal as relaxed in r²SCAN, with no atom moved, in PBE0, which has 25% exact exchange at every range, with the rest of exchange and correlation from PBE."], "structure": {"cell": {"a": 2.69, "c": 4.37}, "sites": [["Be", "2b", "1/3", "2/3", 0], ["O", "2b", "1/3", "2/3", 0.3777]], "relaxed_in": "r²SCAN", "starting_structure": "a measured one from the Crystallography Open Database"}, "values": {"band_gap_by_PBE0_in_eV": 10.33}, "notes_on_the_results": {"notes": ["Band gap (PBE0): 10.33 eV, direct, at Γ. r²SCAN's own gap is 8.55 eV, and direct."]}, "run_times": {"this_calculation": ["PBE0 single point (4 atoms, 245 k-points): 2 s on 16 vCPUs (Intel Xeon)."]}}